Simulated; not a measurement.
{"formula": "BaZrN2", "space_group": "P4/nmm", "property": "Seebeck coefficient against doping and temperature", "of": {"carriers": "holes"}, "method": {"name": "Boltzmann equation at a constant relaxation time, on r²SCAN's bands with spin–orbit coupling", "program": "The DFT code and BoltzTraP2 26.3.1", "known_error": "In our only tests with gaps over 1 eV in r²SCAN, on three oxides and TiCoSb, whose gaps reach 2.2 eV, it fell short of all 14 measured coefficients, typically by a third. Our checks add no k-points between the lines that a note describes, so a value can occasionally be off by several times what they show, above all where many bands cross near an edge, as in a supercell."}, "notes": ["Each mass is that of one parabolic band with as many holes and the same conductivity or Seebeck coefficient.", "While one sign of carrier conducts, the coefficient depends on how the relaxation time changes with energy, and not on its length. The second set of values has scattering in proportion to the density of states, which in doped crystals missed measurements by more, nearly always falling short, and sometimes had the wrong sign.", "Doping only moves the Fermi level in the static crystal's bands, which is crude at 10²¹ per cm³. Phonon drag and polarons are left out, and whether the crystal can be so doped or so heated isn't calculated.", "The remaining notes are on the crystal's structure and ground state.", "The gap in r²SCAN is typically 20 to 30% too narrow, by our tests."], "caution": "Some of these results are doubtful; see the notes after them.", "values": {"net_doping_per_cm3": [1e+18, 1e+19, 1e+20, 1e+21], "seebeck_coefficient_microvolt_per_K": {"300 K": [499, 306, 153, 87], "600 K": [662, 465, 283, 146], "900 K": [749, 553, 360, 189]}, "seebeck_coefficient_with_scattering_by_density_of_states_microvolt_per_K": {"300 K": [424, 231, 69, 15], "600 K": [536, 339, 156, 52], "900 K": [612, 421, 231, 91]}, "seebeck_coefficient_by_axis_microvolt_per_K": {"a": {"300 K": [499, 306, 154, 88], "600 K": [663, 466, 284, 147], "900 K": [750, 554, 361, 189]}, "c": {"300 K": [504, 308, 135, null], "600 K": [631, 434, 250, 130], "900 K": [724, 526, 334, 178]}}, "conductivity_over_relaxation_time_1e18_per_ohm_m_s": {"300 K": [0.041, 0.4, 3.6, 31], "600 K": [0.034, 0.34, 3.3, 29], "900 K": [0.03, 0.3, 3.0, 27]}, "conductivity_over_relaxation_time_by_axis_1e18_per_ohm_m_s": {"a": {"300 K": [0.058, 0.57, 5.2, 45], "600 K": [0.049, 0.49, 4.8, 43], "900 K": [0.044, 0.43, 4.3, 40]}, "c": {"300 K": [0.0061, 0.061, 0.57, null], "600 K": [0.0046, 0.045, 0.42, 3.0], "900 K": [0.0035, 0.035, 0.34, 2.8]}}, "undoped_seebeck_coefficient_microvolt_per_K": {"600 K": -480, "900 K": -332}, "undoped_seebeck_coefficient_with_scattering_by_density_of_states_microvolt_per_K": {"600 K": -958, "900 K": -751}, "undoped_seebeck_coefficient_by_axis_microvolt_per_K": {"a": {"600 K": -506, "900 K": -347}, "c": {"600 K": 1418, "900 K": 935}}, "undoped_conductivity_over_relaxation_time_1e18_per_ohm_m_s": {"600 K": 9.8e-06, "900 K": 0.0018}, "undoped_conductivity_over_relaxation_time_by_axis_1e18_per_ohm_m_s": {"a": {"600 K": 1.5e-05, "900 K": 0.0026}, "c": {"600 K": 4e-07, "900 K": 6.3e-05}}, "undoped_carriers_of_each_sign_per_cm3": {"600 K": 87000000000000.0, "900 K": 1.7e+16}, "fermi_level_below_the_valence_band_top_eV": {"300 K": [-0.08, -0.02, 0.06, 0.21], "600 K": [-0.24, -0.12, 0.01, 0.18], "900 K": [-0.43, -0.26, -0.07, 0.14]}, "conductivity_mass_in_electron_masses": {"300 K": [0.69, 0.7, 0.77, 0.9], "600 K": [0.82, 0.83, 0.85, 0.96], "900 K": [0.93, 0.93, 0.95, 1.0]}, "seebeck_mass_in_electron_masses": {"300 K": [1.0, 1.1, 1.3, 3.1], "600 K": [1.8, 1.9, 2.1, 2.9], "900 K": [2.4, 2.5, 2.5, 2.9]}, "highest_power_factor_over_relaxation_time_1e10_W_per_m_K2_s": {"300 K": 24, "600 K": 63, "900 K": 98}, "doping_at_that_power_factor_per_cm3": {"300 K": 1e+21, "600 K": 1e+21, "900 K": 1e+21}, "seebeck_coefficient_at_that_power_factor_microvolt_per_K": {"300 K": 87, "600 K": 146, "900 K": 189}, "with_a_coefficient_of_at_least_100_microvolt_per_K": {"highest_power_factor_over_relaxation_time_1e10_W_per_m_K2_s": {"300 K": 19}, "doping_at_that_power_factor_per_cm3": {"300 K": 6e+20}, "seebeck_coefficient_at_that_power_factor_microvolt_per_K": {"300 K": 101}}, "gap_of_these_bands_eV": 1.41}, "structure": {"origin_choice": 2, "cell": {"a": 4.17, "c": 8.404}, "sites": [["Ba", "2c", 0.25, 0.25, 0.3481], ["Zr", "2c", 0.25, 0.25, 0.9124], ["N", "2a", 0.75, 0.25, 0], ["N", "2c", 0.25, 0.25, 0.6755]], "relaxed_in": "r²SCAN", "starting_structure": "a calculated one from the Materials Project"}, "ground_state": {"method": "r²SCAN", "program": "dft", "energy_above_hull_meV_per_atom": 0, "magnetic_order": "none"}, "notes_on_the_results": {"notes": ["The bands have a gap of 1.41 eV, against a gap of 1.47 eV without spin–orbit coupling.", "Within 0.3 eV of their top, the valence bands have maxima at Z (one valley), at Z (one valley, 0.10 eV lower), at A (one valley, shared by 2 bands, 0.17 eV lower) and at Γ (one valley, 0.19 eV lower). Valleys with a barrier of under 15 meV between them count as one. Where two bands cross, the interpolation can make the crossing look like a valley.", "The sums count the calculated bands' states within 1.2 eV of the band edges, with BoltzTraP2's limit on the Fermi function's argument (fd._FD_XMAX) set to 60. For the second set, our script finds the mean squared velocity at each energy in bins of 0.005 meV, on up to eight randomly shifted k-meshes.", "BoltzTraP2 interpolated the bands from 321 k-points that symmetry leaves distinct, and misses further points near the edges by about 1 meV. The crystal's lattice planes lie up to 8.4 Å apart, so each k-point near a band edge was put on a line of 12 across the zone, at right angles to those planes. As a check, the sums were repeated with lines of half as many, and with a Fourier series that is smoother from one line to the next, each time with other random shifts. That changes the given tables of Seebeck coefficients and conductivities by 5% or less, with a coefficient's size taken as at least 86 μV/K and at most 500. Any that it changes by over 5%, or doesn't give, is null, as is an axis's coefficient wherever its conductivity is. So is any mass or power factor that rests on one, or itself changes by over 10%, or whose best doping isn't settled.", "The undoped values hang on the gap, and the coefficient above all on the assumption that electrons and holes have the same relaxation time. At 600 and 900 K they hold only for a perfect crystal, since a real one's defects can outnumber so few carriers. At 300 K so few carriers cross the gap that they aren't given.", "The values without an axis are for grains of all orientations side by side. It can conduct under 5% as well along c as it does at best, so the coefficient there is of little use, and a few carriers of the other sign can set it.", "The highest power factor is sought among the dopings of 10¹⁷ to 10²¹ per cm³ that give the coefficient the carriers' own sign, and leave the Fermi level within 0.5 eV of the gap. At 300, 600 and 900 K it is still rising at one of those limits. At 300 K its coefficient is under 100 μV/K in size, so the carriers' own conduction of heat would leave a poor thermoelectric.", "The remaining notes are on the crystal's structure and ground state.", "Learned potentials relaxed some other structures of this formula and put them higher, and DFT didn't calculate them, so one may still be lower."]}, "run_times": {"this_property": ["r²SCAN+SOC single point with band energies, 3 runs (8 atoms, 64 k-points): from 9 s (bands at 62 k-points) to 15 s (bands at 97 k-points) on 16 vCPUs (AMD EPYC), summing to 34 s.", "r²SCAN+SOC single point with band energies (8 atoms, 64 k-points, bands at 152 k-points): 81 s on 4 vCPUs (Intel Xeon).", "BoltzTraP2, band interpolation and Boltzmann transport, 3 runs (8 atoms, 8 bands): from 16 s to 19 s (both of those: 321 irreducible k-points) on 4 vCPUs (AMD EPYC), summing to 53 s.", "BoltzTraP2, band interpolation and search for valleys (8 atoms, 8 bands, 175 irreducible k-points): 3 s on 4 vCPUs (Intel Xeon).", "Together these used 18 vCPU-minutes."]}}